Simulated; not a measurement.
{"material": "amorphous Sr₀.₅Ta₀.₅O₁.₀₇N₀.₄₆ on 4H-SiC", "family": "amorphous insulators on GaN and silicon carbide", "design": {"channel": "4H-SiC", "host": "Ta", "guest": "Sr", "share": 0.5, "nitrogen": 0.3}, "what": "one periodic stack of amorphous Sr₀.₅Ta₀.₅O₁.₀₇N₀.₄₆ and 4H-SiC(0001), with two interfaces", "formula": "Sr19Ta19C120H24N21O47Si120", "method": "Quenched from the melt with the learned potential PET-MAD, and partly relaxed in r²SCAN with the channel's inner planes held. The barriers use this stack's line-up, HSE06 edges for the channel, and dielectric-dependent PBE0 edges for the vibrating glass. The channel is two mirrored halves, whose backs are capped with hydrogen and face each other across a gap.", "check_against_measurements": {"summary": "Barriers for holes were compared with 18 photoemission values from three groups, mostly of simple oxides on GaN. A change of insulator within one group's values was 0.63 eV off, against 1.03 eV for predicting no change, but among the metal oxides alone it was hardly better than predicting no change. Barriers for electrons failed the same check (1.6 eV off, no better than no change), and oxynitrides, the interface's own dipole and the other properties are unchecked.", "properties": {"barrier for holes": {"bar": "missed, with an error in a change of 0.63 eV, where 0.5 was allowed and predicting no change gives 1.03", "least_change_taken_as_resolved": "0.65 eV"}}, "failed": {"barrier for electrons": "an error in a change of 1.63 eV, against a bar of 0.50 and 1.60 for predicting no change"}}, "known_limit": "Against 12 measured cases on GaN and SiC, ten of this method's conduction edges were within about 0.8 eV, as often high as low. MgO's was about 3 eV too low, and that of an oxide of Al and Ti 1.5 eV too high. So a change in the barrier for electrons between insulators was no better than predicting none.", "caveats": ["By our own rule, a cell is partly crystallised if its cations' strongest Bragg peak is over half a perfect crystal's. Glassy ones have 0.15 to 0.4 of it, and some lie between.", "The hybrid's gaps of these glasses can miss those of real films by about 2 eV either way. Silica's is 9.9 eV against a measured 8.9 (Afanas'ev and Stesmans, 2000), and MgO's barriers on GaN are 2.3 eV for holes and 0.1 for electrons, against a measured 1.2 and 2.8 (Supardan and colleagues, 2019)."], "quench_ps": 13.8, "partly_crystallised": false, "strongest_bragg_peak_of_the_cations": 0.262, "barriers_ev": {"electrons": -0.038, "holes": 1.581}, "r2scan_gap_at_one_k_point_ev": 1.761, "largest_force_left_ev_angstrom": 0.103, "structure_from_learned_potential": {"lattice_angstrom": [[9.228, 5.328, 0.0], [-9.228, 5.328, 0.0], [0.0, 0.0, 47.879]], "sites_fractional": [["Si", 0.0015, 0.5024, 0.5718], ["Si", 0.1679, 0.8351, 0.5736], ["Si", 0.0057, 0.0053, 0.5724], ["Si", 0.1714, 0.3379, 0.5715], ["Si", 0.3351, 0.6695, 0.5731], ["Si", 0.3373, 0.1699, 0.5721], ["Si", 0.509, 0.5028, 0.5739], ["Si", 0.6693, 0.8358, 0.574], ["Si", 0.5042, 0.0008, 0.5739], ["Si", 0.6677, 0.3291, 0.5715], ["Si", 0.8363, 0.6706, 0.571], ["Si", 0.8386, 0.1688, 0.5726], ["C", 0.1683, 0.6695, 0.5595], ["C", 0.3365, 0.0009, 0.5605], ["C", 0.1712, 0.1705, 0.5589], ["C", 0.3404, 0.5044, 0.5602], ["C", 0.5017, 0.8345, 0.5601], ["C", 0.5031, 0.3345, 0.5592], ["C", 0.6695, 0.6702, 0.5595], ["C", 0.8371, 0.0012, 0.5596], ["C", 0.6695, 0.1648, 0.5592], ["C", 0.8338, 0.5001, 0.5594], ["C", 0.0043, 0.8377, 0.5592], ["C", 0.0026, 0.3365, 0.5589], ["Si", 0.1671, 0.6674, 0.5199], ["Si", 0.334, 0.9998, 0.5203], ["Si", 0.1674, 0.1673, 0.5196], ["Si", 0.3351, 0.5011, 0.5203], ["Si", 0.5002, 0.8336, 0.5203], ["Si", 0.5002, 0.3336, 0.5198], ["Si", 0.6666, 0.6674, 0.52], ["Si", 0.8337, 0.9999, 0.5201], ["Si", 0.6668, 0.1657, 0.5198], ["Si", 0.8332, 0.4997, 0.5197], ["Si", 0.0009, 0.8344, 0.5198], ["Si", 0.0001, 0.3337, 0.5196], ["C", 0.1667, 0.5, 0.5067], ["C", 0.3333, 0.8333, 0.5067], ["C", 0.1667, 1.0, 0.5067], ["C", 0.3333, 0.3333, 0.5067], ["C", 0.5, 0.6667, 0.5067], ["C", 0.5, 0.1667, 0.5067], ["C", 0.6667, 0.5, 0.5067], ["C", 0.8333, 0.8333, 0.5067], ["C", 0.6667, 1.0, 0.5067], ["C", 0.8333, 0.3333, 0.5067], ["C", 0.0, 0.6667, 0.5067], ["C", 0.0, 0.1667, 0.5067], ["Si", 0.1667, 0.5, 0.4672], ["Si", 0.3333, 0.8333, 0.4672], ["Si", 0.1667, 1.0, 0.4672], ["Si", 0.3333, 0.3333, 0.4672], ["Si", 0.5, 0.6667, 0.4672], ["Si", 0.5, 0.1667, 0.4672], ["Si", 0.6667, 0.5, 0.4672], ["Si", 0.8333, 0.8333, 0.4672], ["Si", 0.6667, 1.0, 0.4672], ["Si", 0.8333, 0.3333, 0.4672], ["Si", 0.0, 0.6667, 0.4672], ["Si", 0.0, 0.1667, 0.4672], ["C", 0.1667, 0.6667, 0.454], ["C", 0.3333, 0.0, 0.454], ["C", 0.1667, 0.1667, 0.454], ["C", 0.3333, 0.5, 0.454], ["C", 0.5, 0.8333, 0.454], ["C", 0.5, 0.3333, 0.454], ["C", 0.6667, 0.6667, 0.454], ["C", 0.8333, 0.0, 0.454], ["C", 0.6667, 0.1667, 0.454], ["C", 0.8333, 0.5, 0.454], ["C", 0.0, 0.8333, 0.454], ["C", 0.0, 0.3333, 0.454], ["Si", 0.1667, 0.6667, 0.4146], ["Si", 0.3333, 0.0, 0.4146], ["Si", 0.1667, 0.1667, 0.4146], ["Si", 0.3333, 0.5, 0.4146], ["Si", 0.5, 0.8333, 0.4146], ["Si", 0.5, 0.3333, 0.4146], ["Si", 0.6667, 0.6667, 0.4146], ["Si", 0.8333, 0.0, 0.4146], ["Si", 0.6667, 0.1667, 0.4146], ["Si", 0.8333, 0.5, 0.4146], ["Si", 0.0, 0.8333, 0.4146], ["Si", 0.0, 0.3333, 0.4146], ["C", 1.0, 0.5, 0.4016], ["C", 0.1667, 0.8333, 0.4016], ["C", 0.0, 0.0, 0.4016], ["C", 0.1667, 0.3333, 0.4016], ["C", 0.3333, 0.6667, 0.4016], ["C", 0.3333, 0.1667, 0.4016], ["C", 0.5, 0.5, 0.4016], ["C", 0.6667, 0.8333, 0.4016], ["C", 0.5, 1.0, 0.4016], ["C", 0.6667, 0.3333, 0.4016], ["C", 0.8333, 0.6667, 0.4016], ["C", 0.8333, 0.1667, 0.4016], ["Si", 1.0, 0.5, 0.362], ["Si", 0.1667, 0.8333, 0.362], ["Si", 0.0, 0.0, 0.362], ["Si", 0.1667, 0.3333, 0.362], ["Si", 0.3333, 0.6667, 0.362], ["Si", 0.3333, 0.1667, 0.362], ["Si", 0.5, 0.5, 0.362], ["Si", 0.6667, 0.8333, 0.362], ["Si", 0.5, 1.0, 0.362], ["Si", 0.6667, 0.3333, 0.362], ["Si", 0.8333, 0.6667, 0.362], ["Si", 0.8333, 0.1667, 0.362], ["C", 0.1667, 0.6667, 0.3488], ["C", 0.3333, 0.0, 0.3488], ["C", 0.1667, 0.1667, 0.3488], ["C", 0.3333, 0.5, 0.3488], ["C", 0.5, 0.8333, 0.3488], ["C", 0.5, 0.3333, 0.3488], ["C", 0.6667, 0.6667, 0.3488], ["C", 0.8333, 0.0, 0.3488], ["C", 0.6667, 0.1667, 0.3488], ["C", 0.8333, 0.5, 0.3488], ["C", 0.0, 0.8333, 0.3488], ["C", 0.0, 0.3333, 0.3488], ["H", 0.1667, 0.6667, 0.3265], ["H", 0.3333, 0.0, 0.3265], ["H", 0.1667, 0.1667, 0.3265], ["H", 0.3333, 0.5, 0.3265], ["H", 0.5, 0.8333, 0.3265], ["H", 0.5, 0.3333, 0.3265], ["H", 0.6667, 0.6667, 0.3265], ["H", 0.8333, 0.0, 0.3265], ["H", 0.6667, 0.1667, 0.3265], ["H", 0.8333, 0.5, 0.3265], ["H", 0.0, 0.8333, 0.3265], ["H", 0.0, 0.3333, 0.3265], ["Si", 0.9898, 0.4967, 0.9984], ["Si", 0.1654, 0.833, 0.0078], ["Si", 0.9982, 0.0005, 0.999], ["Si", 0.1699, 0.3398, 0.0001], ["Si", 0.3281, 0.6642, 0.0009], ["Si", 0.3313, 0.1693, 0.9987], ["Si", 0.4979, 0.5037, 0.9992], ["Si", 0.6624, 0.8325, 0.9984], ["Si", 0.4954, 0.9971, 0.9971], ["Si", 0.6634, 0.336, 0.998], ["Si", 0.8284, 0.6646, 0.0005], ["Si", 0.8404, 0.1646, 0.9999], ["C", 0.1589, 0.6628, 0.0134], ["C", 0.3328, 0.0016, 0.0129], ["C", 0.1638, 0.1679, 0.0125], ["C", 0.3316, 0.5011, 0.0141], ["C", 0.4965, 0.8338, 0.0131], ["C", 0.4979, 0.3335, 0.0127], ["C", 0.6656, 0.6689, 0.0132], ["C", 0.8322, 0.9965, 0.0132], ["C", 0.6671, 0.1663, 0.0103], ["C", 0.8289, 0.4987, 0.0133], ["C", 0.9983, 0.8345, 0.0129], ["C", 0.0009, 0.3368, 0.0128], ["Si", 0.1651, 0.6649, 0.0533], ["Si", 0.3346, 0.0011, 0.053], ["Si", 0.1663, 0.1676, 0.0521], ["Si", 0.3335, 0.5, 0.0528], ["Si", 0.5003, 0.8338, 0.0521], ["Si", 0.4999, 0.3338, 0.0519], ["Si", 0.6659, 0.6668, 0.0523], ["Si", 0.8329, 0.9992, 0.0524], ["Si", 0.6666, 0.1663, 0.0513], ["Si", 0.8317, 0.4989, 0.0524], ["Si", 0.9989, 0.8338, 0.0533], ["Si", 0.0001, 0.3341, 0.0523], ["C", 0.1667, 0.5, 0.0656], ["C", 0.3333, 0.8333, 0.0656], ["C", 0.1667, 1.0, 0.0656], ["C", 0.3333, 0.3333, 0.0656], ["C", 0.5, 0.6667, 0.0656], ["C", 0.5, 0.1667, 0.0656], ["C", 0.6667, 0.5, 0.0656], ["C", 0.8333, 0.8333, 0.0656], ["C", 0.6667, 1.0, 0.0656], ["C", 0.8333, 0.3333, 0.0656], ["C", 0.0, 0.6667, 0.0656], ["C", 0.0, 0.1667, 0.0656], ["Si", 0.1667, 0.5, 0.1052], ["Si", 0.3333, 0.8333, 0.1052], ["Si", 0.1667, 1.0, 0.1052], ["Si", 0.3333, 0.3333, 0.1052], ["Si", 0.5, 0.6667, 0.1052], ["Si", 0.5, 0.1667, 0.1052], ["Si", 0.6667, 0.5, 0.1052], ["Si", 0.8333, 0.8333, 0.1052], ["Si", 0.6667, 1.0, 0.1052], ["Si", 0.8333, 0.3333, 0.1052], ["Si", 0.0, 0.6667, 0.1052], ["Si", 0.0, 0.1667, 0.1052], ["C", 0.1667, 0.6667, 0.1183], ["C", 0.3333, 0.0, 0.1183], ["C", 0.1667, 0.1667, 0.1183], ["C", 0.3333, 0.5, 0.1183], ["C", 0.5, 0.8333, 0.1183], ["C", 0.5, 0.3333, 0.1183], ["C", 0.6667, 0.6667, 0.1183], ["C", 0.8333, 0.0, 0.1183], ["C", 0.6667, 0.1667, 0.1183], ["C", 0.8333, 0.5, 0.1183], ["C", 0.0, 0.8333, 0.1183], ["C", 0.0, 0.3333, 0.1183], ["Si", 0.1667, 0.6667, 0.1578], ["Si", 0.3333, 0.0, 0.1578], ["Si", 0.1667, 0.1667, 0.1578], ["Si", 0.3333, 0.5, 0.1578], ["Si", 0.5, 0.8333, 0.1578], ["Si", 0.5, 0.3333, 0.1578], ["Si", 0.6667, 0.6667, 0.1578], ["Si", 0.8333, 0.0, 0.1578], ["Si", 0.6667, 0.1667, 0.1578], ["Si", 0.8333, 0.5, 0.1578], ["Si", 0.0, 0.8333, 0.1578], ["Si", 0.0, 0.3333, 0.1578], ["C", 1.0, 0.5, 0.1708], ["C", 0.1667, 0.8333, 0.1708], ["C", 0.0, 0.0, 0.1708], ["C", 0.1667, 0.3333, 0.1708], ["C", 0.3333, 0.6667, 0.1708], ["C", 0.3333, 0.1667, 0.1708], ["C", 0.5, 0.5, 0.1708], ["C", 0.6667, 0.8333, 0.1708], ["C", 0.5, 1.0, 0.1708], ["C", 0.6667, 0.3333, 0.1708], ["C", 0.8333, 0.6667, 0.1708], ["C", 0.8333, 0.1667, 0.1708], ["Si", 1.0, 0.5, 0.2104], ["Si", 0.1667, 0.8333, 0.2104], ["Si", 0.0, 0.0, 0.2104], ["Si", 0.1667, 0.3333, 0.2104], ["Si", 0.3333, 0.6667, 0.2104], ["Si", 0.3333, 0.1667, 0.2104], ["Si", 0.5, 0.5, 0.2104], ["Si", 0.6667, 0.8333, 0.2104], ["Si", 0.5, 1.0, 0.2104], ["Si", 0.6667, 0.3333, 0.2104], ["Si", 0.8333, 0.6667, 0.2104], ["Si", 0.8333, 0.1667, 0.2104], ["C", 0.1667, 0.6667, 0.2235], ["C", 0.3333, 0.0, 0.2235], ["C", 0.1667, 0.1667, 0.2235], ["C", 0.3333, 0.5, 0.2235], ["C", 0.5, 0.8333, 0.2235], ["C", 0.5, 0.3333, 0.2235], ["C", 0.6667, 0.6667, 0.2235], ["C", 0.8333, 0.0, 0.2235], ["C", 0.6667, 0.1667, 0.2235], ["C", 0.8333, 0.5, 0.2235], ["C", 0.0, 0.8333, 0.2235], ["C", 0.0, 0.3333, 0.2235], ["H", 0.1667, 0.6667, 0.2459], ["H", 0.3333, 0.0, 0.2459], ["H", 0.1667, 0.1667, 0.2459], ["H", 0.3333, 0.5, 0.2459], ["H", 0.5, 0.8333, 0.2459], ["H", 0.5, 0.3333, 0.2459], ["H", 0.6667, 0.6667, 0.2459], ["H", 0.8333, 0.0, 0.2459], ["H", 0.6667, 0.1667, 0.2459], ["H", 0.8333, 0.5, 0.2459], ["H", 0.0, 0.8333, 0.2459], ["H", 0.0, 0.3333, 0.2459], ["O", 0.788, 0.3879, 0.9075], ["Sr", 0.226, 0.954, 0.9334], ["O", 0.4141, 0.23, 0.7693], ["Sr", 0.7207, 0.5275, 0.8731], ["N", 0.4686, 0.3607, 0.6642], ["O", 0.4896, 0.5113, 0.9666], ["O", 0.0153, 0.8423, 0.6559], ["Sr", 0.8937, 0.3984, 0.6801], ["N", 0.0663, 0.3411, 0.6577], ["O", 0.6013, 0.6344, 0.7922], ["Ta", 0.9849, 0.6893, 0.6324], ["N", 0.459, 0.9806, 0.7094], ["O", 0.8091, 0.2188, 0.7748], ["N", 0.306, 0.6597, 0.9662], ["N", 0.9836, 0.2511, 0.9123], ["O", 0.6585, 0.3086, 0.6057], ["O", 0.5909, 0.213, 0.8456], ["Sr", 0.4099, 0.7164, 0.792], ["N", 0.5373, 0.4995, 0.6094], ["Ta", 0.1638, 0.4963, 0.6297], ["Sr", 0.9961, 0.983, 0.6959], ["Sr", 0.8344, 0.2599, 0.8703], ["N", 0.6659, 0.8495, 0.6095], ["N", 0.0235, 0.3805, 0.7311], ["O", 0.5172, 0.003, 0.6086], ["Ta", 0.2864, 0.3574, 0.6693], ["N", 0.0137, 0.6935, 0.919], ["Ta", 0.8853, 0.181, 0.7418], ["Ta", 0.3171, 0.8604, 0.7355], ["O", 0.9291, 0.7637, 0.7856], ["Sr", 0.1491, 0.5417, 0.9257], ["Sr", 0.8117, 0.8234, 0.9298], ["O", 0.0297, 0.0269, 0.6068], ["O", 0.8532, 0.0191, 0.6539], ["O", 0.1646, 0.1397, 0.9171], ["Ta", 0.7786, 0.6549, 0.8087], ["Sr", 0.1588, 0.009, 0.7767], ["N", 0.1558, 0.1488, 0.6572], ["O", 0.267, 0.1317, 0.8364], ["O", 0.8762, 0.1635, 0.9667], ["O", 0.729, 0.2344, 0.7174], ["N", 0.8464, 0.1641, 0.6084], ["Ta", 0.653, 0.0514, 0.6951], ["O", 0.3173, 0.4509, 0.7697], ["O", 0.0169, 0.1328, 0.759], ["O", 0.6688, 0.3487, 0.9638], ["Ta", 0.5973, 0.4, 0.6323], ["O", 0.0087, 0.5149, 0.6067], ["N", 0.6226, 0.4811, 0.739], ["Ta", 0.4696, 0.8076, 0.9485], ["Ta", 0.2048, 0.0262, 0.6335], ["O", 0.0899, 0.6148, 0.6544], ["Sr", 0.4354, 0.8674, 0.8681], ["N", 0.4745, 0.9847, 0.9612], ["O", 0.5816, 0.8907, 0.6648], ["N", 0.766, 0.7557, 0.8418], ["Ta", 0.051, 0.1862, 0.9414], ["Ta", 0.4169, 0.1818, 0.8615], ["Ta", 0.6815, 0.0093, 0.6295], ["O", 0.3245, 0.1592, 0.9656], ["Sr", 0.5733, 0.1499, 0.7943], ["O", 0.4452, 0.35, 0.8786], ["Ta", 0.5196, 0.4392, 0.7706], ["N", 0.285, 0.3667, 0.7084], ["O", 0.3806, 0.922, 0.7722], ["O", 0.9991, 0.9964, 0.9642], ["O", 0.3377, 0.1663, 0.6068], ["Ta", 0.7554, 0.9295, 0.8438], ["Ta", 0.0739, 0.5811, 0.8284], ["O", 0.6014, 0.9169, 0.8228], ["O", 0.701, 0.5784, 0.919], ["O", 0.3744, 0.0419, 0.8888], ["O", 0.3331, 0.0302, 0.6581], ["Sr", 0.8714, 0.4883, 0.7581], ["N", 0.7912, 0.0176, 0.7156], ["N", 0.0687, 0.4269, 0.8477], ["O", 0.0732, 0.5273, 0.7914], ["O", 0.2617, 0.7412, 0.8324], ["O", 0.3173, 0.6638, 0.6075], ["O", 0.1728, 0.3458, 0.9649], ["O", 0.8485, 0.6767, 0.6049], ["Sr", 0.4666, 0.3562, 0.9334], ["O", 0.6807, 0.4459, 0.7952], ["N", 0.2972, 0.6698, 0.7331], ["O", 0.8929, 0.5839, 0.8336], ["Sr", 0.1377, 0.2334, 0.872], ["O", 0.7008, 0.1695, 0.6619], ["Ta", 0.2305, 0.4671, 0.7352], ["Sr", 0.3412, 0.8185, 0.654], ["Sr", 0.6132, 0.6893, 0.6504], ["O", 0.1569, 0.8904, 0.7319], ["O", 0.9719, 0.4929, 0.9644], ["Sr", 0.7117, 0.1796, 0.9376], ["O", 0.4049, 0.7554, 0.9115], ["O", 0.8423, 0.6728, 0.9669], ["O", 0.7054, 0.9629, 0.879], ["O", 0.9305, 0.1023, 0.8374], ["O", 0.3381, 0.554, 0.6547], ["N", 0.1586, 0.3447, 0.607], ["N", 0.6514, 0.8362, 0.963], ["Sr", 0.0522, 0.2892, 0.8006], ["Sr", 0.4877, 0.2523, 0.712], ["N", 0.1532, 0.8349, 0.6103], ["Ta", 0.8512, 0.548, 0.9358], ["Ta", 0.0052, 0.1724, 0.6332], ["O", 0.7815, 0.5318, 0.6504]]}, "structure_after_r2scan": {"lattice_angstrom": [[9.228, 5.328, 0.0], [-9.228, 5.328, 0.0], [0.0, 0.0, 47.879]], "sites_fractional": [["Si", 0.0006, 0.5009, 0.5715], ["Si", 0.1663, 0.8327, 0.5729], ["Si", 0.0046, 0.0028, 0.5723], ["Si", 0.1692, 0.3354, 0.5714], ["Si", 0.3338, 0.6667, 0.5727], ["Si", 0.3365, 0.167, 0.572], ["Si", 0.5076, 0.5008, 0.5737], ["Si", 0.6677, 0.8349, 0.5734], ["Si", 0.5026, 0.9998, 0.5725], ["Si", 0.6673, 0.328, 0.571], ["Si", 0.8349, 0.6691, 0.5708], ["Si", 0.8365, 0.1665, 0.5724], ["C", 0.1677, 0.6675, 0.5592], ["C", 0.3348, 0.9991, 0.56], ["C", 0.1707, 0.1687, 0.5591], ["C", 0.339, 0.5017, 0.5601], ["C", 0.4998, 0.8326, 0.5596], ["C", 0.502, 0.3325, 0.5592], ["C", 0.6683, 0.6688, 0.5595], ["C", 0.8366, 0.9999, 0.5595], ["C", 0.669, 0.1642, 0.5587], ["C", 0.8332, 0.4993, 0.5592], ["C", 0.0025, 0.8356, 0.5589], ["C", 0.0009, 0.3346, 0.5589], ["Si", 0.167, 0.6671, 0.5198], ["Si", 0.3335, 0.9994, 0.5201], ["Si", 0.1674, 0.167, 0.5197], ["Si", 0.3349, 0.5005, 0.5202], ["Si", 0.4998, 0.833, 0.5201], ["Si", 0.4999, 0.3332, 0.5198], ["Si", 0.6665, 0.6672, 0.52], ["Si", 0.8337, 0.9996, 0.5201], ["Si", 0.6671, 0.1658, 0.5196], ["Si", 0.8332, 0.4996, 0.5196], ["Si", 0.0004, 0.8341, 0.5197], ["Si", 0.9997, 0.3333, 0.5197], ["C", 0.1667, 0.5, 0.5067], ["C", 0.3333, 0.8333, 0.5067], ["C", 0.1667, 1.0, 0.5067], ["C", 0.3333, 0.3333, 0.5067], ["C", 0.5, 0.6667, 0.5067], ["C", 0.5, 0.1667, 0.5067], ["C", 0.6667, 0.5, 0.5067], ["C", 0.8333, 0.8333, 0.5067], ["C", 0.6667, 1.0, 0.5067], ["C", 0.8333, 0.3333, 0.5067], ["C", 0.0, 0.6667, 0.5067], ["C", 0.0, 0.1667, 0.5067], ["Si", 0.1667, 0.5, 0.4672], ["Si", 0.3333, 0.8333, 0.4672], ["Si", 0.1667, 1.0, 0.4672], ["Si", 0.3333, 0.3333, 0.4672], ["Si", 0.5, 0.6667, 0.4672], ["Si", 0.5, 0.1667, 0.4672], ["Si", 0.6667, 0.5, 0.4672], ["Si", 0.8333, 0.8333, 0.4672], ["Si", 0.6667, 1.0, 0.4672], ["Si", 0.8333, 0.3333, 0.4672], ["Si", 0.0, 0.6667, 0.4672], ["Si", 0.0, 0.1667, 0.4672], ["C", 0.1667, 0.6667, 0.454], ["C", 0.3333, 0.0, 0.454], ["C", 0.1667, 0.1667, 0.454], ["C", 0.3333, 0.5, 0.454], ["C", 0.5, 0.8333, 0.454], ["C", 0.5, 0.3333, 0.454], ["C", 0.6667, 0.6667, 0.454], ["C", 0.8333, 0.0, 0.454], ["C", 0.6667, 0.1667, 0.454], ["C", 0.8333, 0.5, 0.454], ["C", 0.0, 0.8333, 0.454], ["C", 0.0, 0.3333, 0.454], ["Si", 0.1667, 0.6667, 0.4146], ["Si", 0.3333, 0.0, 0.4146], ["Si", 0.1667, 0.1667, 0.4146], ["Si", 0.3333, 0.5, 0.4146], ["Si", 0.5, 0.8333, 0.4146], ["Si", 0.5, 0.3333, 0.4146], ["Si", 0.6667, 0.6667, 0.4146], ["Si", 0.8333, 0.0, 0.4146], ["Si", 0.6667, 0.1667, 0.4146], ["Si", 0.8333, 0.5, 0.4146], ["Si", 0.0, 0.8333, 0.4146], ["Si", 0.0, 0.3333, 0.4146], ["C", 1.0, 0.5, 0.4016], ["C", 0.1667, 0.8333, 0.4016], ["C", 0.0, 0.0, 0.4016], ["C", 0.1667, 0.3333, 0.4016], ["C", 0.3333, 0.6667, 0.4016], ["C", 0.3333, 0.1667, 0.4016], ["C", 0.5, 0.5, 0.4016], ["C", 0.6667, 0.8333, 0.4016], ["C", 0.5, 1.0, 0.4016], ["C", 0.6667, 0.3333, 0.4016], ["C", 0.8333, 0.6667, 0.4016], ["C", 0.8333, 0.1667, 0.4016], ["Si", 1.0, 0.5, 0.362], ["Si", 0.1667, 0.8333, 0.362], ["Si", 0.0, 0.0, 0.362], ["Si", 0.1667, 0.3333, 0.362], ["Si", 0.3333, 0.6667, 0.362], ["Si", 0.3333, 0.1667, 0.362], ["Si", 0.5, 0.5, 0.362], ["Si", 0.6667, 0.8333, 0.362], ["Si", 0.5, 1.0, 0.362], ["Si", 0.6667, 0.3333, 0.362], ["Si", 0.8333, 0.6667, 0.362], ["Si", 0.8333, 0.1667, 0.362], ["C", 0.1667, 0.6667, 0.3488], ["C", 0.3333, 0.0, 0.3488], ["C", 0.1667, 0.1667, 0.3488], ["C", 0.3333, 0.5, 0.3488], ["C", 0.5, 0.8333, 0.3488], ["C", 0.5, 0.3333, 0.3488], ["C", 0.6667, 0.6667, 0.3488], ["C", 0.8333, 0.0, 0.3488], ["C", 0.6667, 0.1667, 0.3488], ["C", 0.8333, 0.5, 0.3488], ["C", 0.0, 0.8333, 0.3488], ["C", 0.0, 0.3333, 0.3488], ["H", 0.1667, 0.6667, 0.3265], ["H", 0.3333, 0.0, 0.3265], ["H", 0.1667, 0.1667, 0.3265], ["H", 0.3333, 0.5, 0.3265], ["H", 0.5, 0.8333, 0.3265], ["H", 0.5, 0.3333, 0.3265], ["H", 0.6667, 0.6667, 0.3265], ["H", 0.8333, 0.0, 0.3265], ["H", 0.6667, 0.1667, 0.3265], ["H", 0.8333, 0.5, 0.3265], ["H", 0.0, 0.8333, 0.3265], ["H", 0.0, 0.3333, 0.3265], ["Si", 0.9903, 0.496, 0.9991], ["Si", 0.1652, 0.8319, 0.0082], ["Si", 0.9972, 0.9988, 0.9993], ["Si", 0.1689, 0.3393, 1.0], ["Si", 0.3273, 0.6626, 0.0012], ["Si", 0.331, 0.1683, 0.9993], ["Si", 0.4979, 0.5022, 0.9991], ["Si", 0.6621, 0.8318, 0.9986], ["Si", 0.4938, 0.9962, 0.9974], ["Si", 0.6637, 0.3351, 0.9983], ["Si", 0.8286, 0.6638, 0.0005], ["Si", 0.8405, 0.1643, 0.0004], ["C", 0.1591, 0.6621, 0.0136], ["C", 0.3321, 0.001, 0.0132], ["C", 0.163, 0.1674, 0.0122], ["C", 0.3317, 0.4998, 0.014], ["C", 0.4958, 0.8327, 0.0131], ["C", 0.4981, 0.333, 0.0127], ["C", 0.6656, 0.6678, 0.013], ["C", 0.8316, 0.9955, 0.0133], ["C", 0.6668, 0.1652, 0.0103], ["C", 0.8289, 0.4984, 0.0134], ["C", 0.998, 0.8335, 0.013], ["C", 0.0008, 0.3362, 0.013], ["Si", 0.1651, 0.6649, 0.0535], ["Si", 0.3343, 0.0008, 0.0532], ["Si", 0.1659, 0.1675, 0.0521], ["Si", 0.3335, 0.4997, 0.0527], ["Si", 0.5001, 0.8335, 0.0522], ["Si", 0.5, 0.3339, 0.0519], ["Si", 0.6659, 0.6664, 0.0521], ["Si", 0.8328, 0.9989, 0.0524], ["Si", 0.6667, 0.1659, 0.0513], ["Si", 0.8316, 0.4988, 0.0524], ["Si", 0.9989, 0.8337, 0.0534], ["Si", 0.0001, 0.334, 0.0524], ["C", 0.1667, 0.5, 0.0656], ["C", 0.3333, 0.8333, 0.0656], ["C", 0.1667, 1.0, 0.0656], ["C", 0.3333, 0.3333, 0.0656], ["C", 0.5, 0.6667, 0.0656], ["C", 0.5, 0.1667, 0.0656], ["C", 0.6667, 0.5, 0.0656], ["C", 0.8333, 0.8333, 0.0656], ["C", 0.6667, 1.0, 0.0656], ["C", 0.8333, 0.3333, 0.0656], ["C", 0.0, 0.6667, 0.0656], ["C", 0.0, 0.1667, 0.0656], ["Si", 0.1667, 0.5, 0.1052], ["Si", 0.3333, 0.8333, 0.1052], ["Si", 0.1667, 1.0, 0.1052], ["Si", 0.3333, 0.3333, 0.1052], ["Si", 0.5, 0.6667, 0.1052], ["Si", 0.5, 0.1667, 0.1052], ["Si", 0.6667, 0.5, 0.1052], ["Si", 0.8333, 0.8333, 0.1052], ["Si", 0.6667, 1.0, 0.1052], ["Si", 0.8333, 0.3333, 0.1052], ["Si", 0.0, 0.6667, 0.1052], ["Si", 0.0, 0.1667, 0.1052], ["C", 0.1667, 0.6667, 0.1183], ["C", 0.3333, 0.0, 0.1183], ["C", 0.1667, 0.1667, 0.1183], ["C", 0.3333, 0.5, 0.1183], ["C", 0.5, 0.8333, 0.1183], ["C", 0.5, 0.3333, 0.1183], ["C", 0.6667, 0.6667, 0.1183], ["C", 0.8333, 0.0, 0.1183], ["C", 0.6667, 0.1667, 0.1183], ["C", 0.8333, 0.5, 0.1183], ["C", 0.0, 0.8333, 0.1183], ["C", 0.0, 0.3333, 0.1183], ["Si", 0.1667, 0.6667, 0.1578], ["Si", 0.3333, 0.0, 0.1578], ["Si", 0.1667, 0.1667, 0.1578], ["Si", 0.3333, 0.5, 0.1578], ["Si", 0.5, 0.8333, 0.1578], ["Si", 0.5, 0.3333, 0.1578], ["Si", 0.6667, 0.6667, 0.1578], ["Si", 0.8333, 0.0, 0.1578], ["Si", 0.6667, 0.1667, 0.1578], ["Si", 0.8333, 0.5, 0.1578], ["Si", 0.0, 0.8333, 0.1578], ["Si", 0.0, 0.3333, 0.1578], ["C", 1.0, 0.5, 0.1708], ["C", 0.1667, 0.8333, 0.1708], ["C", 0.0, 0.0, 0.1708], ["C", 0.1667, 0.3333, 0.1708], ["C", 0.3333, 0.6667, 0.1708], ["C", 0.3333, 0.1667, 0.1708], ["C", 0.5, 0.5, 0.1708], ["C", 0.6667, 0.8333, 0.1708], ["C", 0.5, 1.0, 0.1708], ["C", 0.6667, 0.3333, 0.1708], ["C", 0.8333, 0.6667, 0.1708], ["C", 0.8333, 0.1667, 0.1708], ["Si", 1.0, 0.5, 0.2104], ["Si", 0.1667, 0.8333, 0.2104], ["Si", 0.0, 0.0, 0.2104], ["Si", 0.1667, 0.3333, 0.2104], ["Si", 0.3333, 0.6667, 0.2104], ["Si", 0.3333, 0.1667, 0.2104], ["Si", 0.5, 0.5, 0.2104], ["Si", 0.6667, 0.8333, 0.2104], ["Si", 0.5, 1.0, 0.2104], ["Si", 0.6667, 0.3333, 0.2104], ["Si", 0.8333, 0.6667, 0.2104], ["Si", 0.8333, 0.1667, 0.2104], ["C", 0.1667, 0.6667, 0.2235], ["C", 0.3333, 0.0, 0.2235], ["C", 0.1667, 0.1667, 0.2235], ["C", 0.3333, 0.5, 0.2235], ["C", 0.5, 0.8333, 0.2235], ["C", 0.5, 0.3333, 0.2235], ["C", 0.6667, 0.6667, 0.2235], ["C", 0.8333, 0.0, 0.2235], ["C", 0.6667, 0.1667, 0.2235], ["C", 0.8333, 0.5, 0.2235], ["C", 0.0, 0.8333, 0.2235], ["C", 0.0, 0.3333, 0.2235], ["H", 0.1667, 0.6667, 0.2459], ["H", 0.3333, 0.0, 0.2459], ["H", 0.1667, 0.1667, 0.2459], ["H", 0.3333, 0.5, 0.2459], ["H", 0.5, 0.8333, 0.2459], ["H", 0.5, 0.3333, 0.2459], ["H", 0.6667, 0.6667, 0.2459], ["H", 0.8333, 0.0, 0.2459], ["H", 0.6667, 0.1667, 0.2459], ["H", 0.8333, 0.5, 0.2459], ["H", 0.0, 0.8333, 0.2459], ["H", 0.0, 0.3333, 0.2459], ["O", 0.7994, 0.3846, 0.9083], ["Sr", 0.2268, 0.9504, 0.9353], ["O", 0.3836, 0.1892, 0.7771], ["Sr", 0.7398, 0.531, 0.8746], ["N", 0.464, 0.3486, 0.6634], ["O", 0.4911, 0.5086, 0.9663], ["O", 0.0182, 0.8349, 0.6558], ["Sr", 0.8917, 0.3882, 0.6805], ["N", 0.0658, 0.3338, 0.6576], ["O", 0.5898, 0.5956, 0.792], ["Ta", 0.9839, 0.6824, 0.6317], ["N", 0.4648, 0.9612, 0.7117], ["O", 0.7978, 0.1886, 0.776], ["N", 0.3046, 0.6571, 0.9664], ["N", 0.9688, 0.2177, 0.9124], ["O", 0.66, 0.3077, 0.6052], ["O", 0.5777, 0.1593, 0.8473], ["Sr", 0.406, 0.6825, 0.7954], ["N", 0.5342, 0.4955, 0.6093], ["Ta", 0.1647, 0.4934, 0.6295], ["Sr", 0.9997, 0.981, 0.694], ["Sr", 0.8314, 0.2404, 0.8714], ["N", 0.6608, 0.8495, 0.6088], ["N", 0.0204, 0.3488, 0.7337], ["O", 0.5176, 0.0066, 0.6071], ["Ta", 0.2842, 0.3476, 0.6684], ["N", 0.0176, 0.6886, 0.9189], ["Ta", 0.8768, 0.1507, 0.7434], ["Ta", 0.3187, 0.8364, 0.737], ["O", 0.9128, 0.7176, 0.7829], ["Sr", 0.1475, 0.5333, 0.9265], ["Sr", 0.8034, 0.8176, 0.9298], ["O", 0.0277, 0.021, 0.6067], ["O", 0.8476, 0.017, 0.6546], ["O", 0.1826, 0.1514, 0.9186], ["Ta", 0.7688, 0.6184, 0.8081], ["Sr", 0.1338, 0.9712, 0.7773], ["N", 0.1564, 0.1412, 0.6554], ["O", 0.2613, 0.1076, 0.8443], ["O", 0.8788, 0.1631, 0.9673], ["O", 0.734, 0.2156, 0.7185], ["N", 0.8406, 0.1583, 0.6085], ["Ta", 0.657, 0.0371, 0.6952], ["O", 0.316, 0.4313, 0.7684], ["O", 0.0009, 0.0956, 0.7612], ["O", 0.671, 0.3467, 0.9641], ["Ta", 0.5944, 0.3947, 0.6316], ["O", 0.0072, 0.5128, 0.6065], ["N", 0.6006, 0.4184, 0.7408], ["Ta", 0.4669, 0.8049, 0.9489], ["Ta", 0.2087, 0.0151, 0.6333], ["O", 0.0825, 0.6029, 0.6547], ["Sr", 0.4426, 0.8653, 0.8688], ["N", 0.4703, 0.9806, 0.9616], ["O", 0.5739, 0.8831, 0.6642], ["N", 0.7683, 0.7329, 0.8398], ["Ta", 0.0528, 0.1787, 0.9426], ["Ta", 0.4259, 0.1691, 0.8653], ["Ta", 0.6695, 0.0054, 0.6287], ["O", 0.3241, 0.1565, 0.9662], ["Sr", 0.5596, 0.1108, 0.7964], ["O", 0.4759, 0.3513, 0.8784], ["Ta", 0.5008, 0.3948, 0.7725], ["N", 0.2719, 0.3368, 0.7076], ["O", 0.3824, 0.8786, 0.7739], ["O", 0.9966, 0.9911, 0.964], ["O", 0.3396, 0.159, 0.6069], ["Ta", 0.7547, 0.905, 0.8433], ["Ta", 0.0746, 0.5588, 0.8294], ["O", 0.5978, 0.8899, 0.8231], ["O", 0.7044, 0.5731, 0.9197], ["O", 0.3972, 0.0472, 0.8953], ["O", 0.329, 0.009, 0.6591], ["Sr", 0.8493, 0.442, 0.7587], ["N", 0.7905, 0.997, 0.7153], ["N", 0.0666, 0.4019, 0.8479], ["O", 0.0833, 0.5102, 0.7924], ["O", 0.2608, 0.7184, 0.835], ["O", 0.3154, 0.6546, 0.6071], ["O", 0.1707, 0.3474, 0.9646], ["O", 0.8448, 0.6731, 0.6049], ["Sr", 0.4701, 0.3481, 0.934], ["O", 0.6642, 0.4056, 0.7973], ["N", 0.2803, 0.644, 0.7267], ["O", 0.889, 0.5537, 0.8328], ["Sr", 0.1338, 0.2135, 0.8726], ["O", 0.6929, 0.1626, 0.6632], ["Ta", 0.2267, 0.4447, 0.734], ["Sr", 0.3236, 0.786, 0.6689], ["Sr", 0.62, 0.6915, 0.6482], ["O", 0.1705, 0.8816, 0.7326], ["O", 0.9744, 0.4923, 0.9649], ["Sr", 0.7094, 0.1724, 0.9387], ["O", 0.4035, 0.7489, 0.9118], ["O", 0.8449, 0.6728, 0.967], ["O", 0.7055, 0.9294, 0.8791], ["O", 0.9273, 0.0795, 0.8369], ["O", 0.3369, 0.5473, 0.6555], ["N", 0.1544, 0.3395, 0.6069], ["N", 0.6498, 0.8366, 0.9631], ["Sr", 0.051, 0.2684, 0.8006], ["Sr", 0.4685, 0.2148, 0.7072], ["N", 0.1481, 0.8294, 0.6093], ["Ta", 0.8562, 0.5461, 0.9366], ["Ta", 0.0013, 0.1647, 0.6329], ["O", 0.7779, 0.5265, 0.6499]]}, "definitions": "The barrier for holes is the channel's valence edge less the insulator's, and that for electrons is the insulator's conduction edge less the channel's. By our own rule, the glass's valence edge passes over one filled level for every 20 anions, which in oxides usually puts it 0.2 to 0.7 eV under the highest, and with nitrogen can put it further. Its conduction edge passes over up to as many empty levels that are spread over fewer than ten atoms.", "run_times": ["r²SCAN and HSE06 on the channel's crystal (8 atoms): 8 s on 16 vCPUs (Intel Xeon).", "melt, quench and vibrations of the glass with PET-MAD, 6 runs (101 atoms): 1,736 to 1,939 s each on 4 vCPUs (AMD EPYC).", "r²SCAN relaxation of the glass in the DFT code, 6 runs (101 atoms): 140 to 644 s each on 16 vCPUs (AMD EPYC, Intel Xeon).", "levels of the glass in the DFT code, once with HSE06 and twice with dielectric-dependent PBE0, 6 runs (101 atoms): 223 to 635 s each on 16 vCPUs (AMD EPYC, Intel Xeon).", "melt and quench of the insulator on the channel with PET-MAD, 10 runs (274 atoms): 1,279 to 1,775 s each on 16 vCPUs (AMD EPYC).", "r²SCAN relaxation of the stack in the DFT code, 10 runs (370 atoms): 214 to 928 s each on 16 vCPUs (AMD EPYC, Intel Xeon)."]}